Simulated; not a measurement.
{"formula": "Sr2AcRuO6", "space_group": "P2_1/c", "property": "magnetic ground state among collinear orders", "method": {"name": "r²SCAN", "program": "dft", "known_error": "On insulators without a U in our tests, it told rightly whether a magnet has a net moment or is an antiferromagnet in 124 of 135, missed measured ordered moments by 0.4 μB on average, and gave an order to 9 of 22 that really have none."}, "notes": ["The moments are spins alone, and a site's is that within a sphere whose radius is about 0.4 of its atom's shortest bond. That holds only a third to three quarters of a 4d or 5d ion's spin.", "A label such as O1 counts that element's sites, in the structure's order.", "The values with spin–orbit coupling rest on a further run, with no atom moved and the spins started along c. All the others leave it out.", "The magnetic orders were compared without spin–orbit coupling, which is strong on Ru, and can change which is lowest."], "caution": "Some of these results are doubtful; see the notes after them.", "values": {"magnetic_order": "antiferromagnetic", "kind_of_order_is_decided_in_this_method": true, "net_moment_μB_per_formula_unit": 0.0, "site_moments_μB": {"Ru": [1.64, -1.64], "O1": [0.1, -0.1], "O2": [0.11, -0.11], "O3": [0.09, -0.09]}, "with_spin_orbit": {"sizes_of_spin_moments_μB": {"Ru": 1.64}}, "without_it_on_the_same_k_points": {"sizes_of_spin_moments_μB": {"Ru": 1.64}}, "list_of_orders": [{"order": "spins opposed in all of the Ru–Ru pairs at 5.89 Å, half at 5.95 Å and all at 6.10 Å", "energy_meV_per_magnetic_atom": -16.3}, {"order": "the ground state's order (spins opposed in none of the Ru–Ru pairs at 5.89 Å, all at 5.95 Å and none at 6.10 Å)", "energy_meV_per_magnetic_atom": -16.2}, {"order": "spins opposed in all of the Ru–Ru pairs at 5.89 Å, all at 5.95 Å and none at 6.10 Å", "energy_meV_per_magnetic_atom": -15.9}, {"order": "spins opposed in none of the Ru–Ru pairs at 5.89 Å, half at 5.95 Å and all at 6.10 Å", "energy_meV_per_magnetic_atom": -14.9}, {"order": "parallel spins", "energy_meV_per_magnetic_atom": 0}]}, "structure": {"cell": {"a": 5.893, "b": 6.098, "c": 10.221, "beta": 124.25}, "sites": [["Sr", "4e", 0.265, 0.0499, 0.7484], ["Ac", "2a", 0, 0, 0], ["Ru", "2d", 0.5, 0, 0.5], ["O", "4e", 0.1779, 0.0443, 0.2814], ["O", "4e", 0.2814, 0.6793, 0.0494], ["O", "4e", 0.3916, 0.2339, 0.0633]], "relaxed_in": "r²SCAN", "starting_structure": "a calculated one from the Alexandria database"}, "ground_state": {"method": "r²SCAN", "program": "dft", "energy_above_hull_meV_per_atom": 57}, "notes_on_the_results": {"notes": ["By their coarse meshes of k-points, the list's energies can be several meV off.", "Spins are parallel out to 5.89 Å, and opposed in all of the Ru–Ru pairs at 5.95 Å and in all at 6.02 Å. The spins form alternating (001) layers, 4.2 Å apart.", "This is the lowest state found from nine collinear starts. The list's distances and energies, per Ru, are from rougher runs with fewer k-points, on the structure relaxed from parallel spins. With the full k-points, and relaxed only where that promised a gain, this state lies 16.2 meV per Ru below parallel spins. Relaxing this order promised next to no gain, so its structure is the one to which the parallel start relaxed. The order that is lowest in the list has no final run to set against this one, so the pattern of the opposed spins is in doubt. The list leaves out further states, from −12.9 up.", "Without a U, the gap in r²SCAN of a compound with moments on an open d shell can be several times too narrow."]}}